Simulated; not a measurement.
{"series": "Core levels after adsorption of SiH3(NSi2H6) on the bare (100) faces of group IV", "what_changes": "the crystal", "about": "These values are gathered from the members' own records, and the series may have further members that aren't given here. A pair of members is compared in the methods that have both. The methods disagree on it if two put it in opposite orders, each by more than any stated margin, and it's otherwise too close to tell if one is within that margin. Signs are counted likewise. A percentage is null where the mean size is within the margin. Agreement between methods doesn't show that they're right.", "quantities": [{"quantity": "Si 2p3/2 binding energy from the clean face's vacuum level, in eV", "methods_and_checks": ["Plane-wave PAW DFT in VASP 6.6.1, as the difference of total energies with and without a core hole, corrected on a surface for the hole's periodic images. Each functional takes the same structure, which r²SCAN+rVV10 in our DFT code relaxed, mostly from a learned potential's proposal. Each element's binding energies are tied to one measured line, so the functionals' agreement on their size shows little, and it's their changes between members that test them. The runs have a frozen core, and on our test molecules r²SCAN's 2p shifts of Al, Si, P and S were on average 6 to 7% larger than all-electron PySCF's, by up to 0.6 eV, and some metals' were off by as large a share or more. A small shift whose initial- and final-state parts nearly cancel can be off by a larger one. A member with unlike atoms of an element gives the sort that its note names. Unless the quantity names an element, that atom can be of another element from one member to the next, as the one that binds comes first. Outside metals each face has its own zero, its vacuum level, so a change of binding energy between faces includes that of their potentials, and spectra wouldn't show it as it stands. Members can differ in their site and coverage, and their own records have the known errors."], "members": [{"member": "bare Si(100), with buckled dimers (p(2×2))", "note": "2p3/2 of Si in SiH3(NSi2H6), bonded to 3 H and N; its sort is unchecked against measurements", "r²SCAN": 106.69, "HSE06": 106.71, "PBEsol": 106.5}, {"member": "bare Si₀.₅Ge₀.₅(100), with buckled dimers (p(2×2))", "note": "2p3/2 of Si in SiH3(NSi2H6), bonded to 3 H and N; its sort is unchecked against measurements", "r²SCAN": 106.65, "HSE06": 106.65, "PBEsol": 106.44}, {"member": "bare Ge(100), with buckled dimers (p(2×2))", "note": "2p3/2 of Si in SiH3(NSi2H6), bonded to 3 H and N; its sort is unchecked against measurements", "r²SCAN": 106.44, "HSE06": 106.43, "PBEsol": 106.27}], "agreement": {"margin": 0.1, "all methods": {"on_each_member's_sign": {"agree": 3, "disagree": 0}, "on_each_pair's_order": {"agree": 2, "disagree": 0, "too_close_to_tell": 1}}, "HSE06 against r²SCAN": {"on_each_member's_sign": {"agree": 3, "disagree": 0}, "on_each_pair's_order": {"agree": 2, "disagree": 0, "too_close_to_tell": 1}, "mean_difference": 0.00333, "mean_absolute_difference_as_percent_of_the_mean_size": 0.0, "mean_absolute_difference_in_changes_between_members_as_percent_of_their_mean_size": 12.0}, "PBEsol against r²SCAN": {"on_each_member's_sign": {"agree": 3, "disagree": 0}, "on_each_pair's_order": {"agree": 2, "disagree": 0, "too_close_to_tell": 1}, "mean_difference": -0.19, "mean_absolute_difference_as_percent_of_the_mean_size": 0.2, "mean_absolute_difference_in_changes_between_members_as_percent_of_their_mean_size": 16.0}}}, {"quantity": "shift from free SiH3(NSi2H6)'s Si bonded to 3 H and N, in eV", "methods_and_checks": ["Plane-wave PAW DFT in VASP 6.6.1, as the difference of total energies with and without a core hole, corrected on a surface for the hole's periodic images. Each functional takes the same structure, which r²SCAN+rVV10 in our DFT code relaxed, mostly from a learned potential's proposal. Each element's binding energies are tied to one measured line, so the functionals' agreement on their size shows little, and it's their changes between members that test them. The runs have a frozen core, and on our test molecules r²SCAN's 2p shifts of Al, Si, P and S were on average 6 to 7% larger than all-electron PySCF's, by up to 0.6 eV, and some metals' were off by as large a share or more. A small shift whose initial- and final-state parts nearly cancel can be off by a larger one. A member with unlike atoms of an element gives the sort that its note names. Unless the quantity names an element, that atom can be of another element from one member to the next, as the one that binds comes first. Outside metals each face has its own zero, its vacuum level, so a change of binding energy between faces includes that of their potentials, and spectra wouldn't show it as it stands. Members can differ in their site and coverage, and their own records have the known errors."], "members": [{"member": "bare Si(100), with buckled dimers (p(2×2))", "note": "2p3/2 of Si in SiH3(NSi2H6), bonded to 3 H and N; counted from free SiH3(NSi2H6)'s Si bonded to 3 H and N; its sort is unchecked against measurements", "r²SCAN": -0.46, "HSE06": -0.44, "PBEsol": -0.61}, {"member": "bare Si₀.₅Ge₀.₅(100), with buckled dimers (p(2×2))", "note": "2p3/2 of Si in SiH3(NSi2H6), bonded to 3 H and N; counted from free SiH3(NSi2H6)'s Si bonded to 3 H and N; its sort is unchecked against measurements", "r²SCAN": -0.51, "HSE06": -0.51, "PBEsol": -0.67}, {"member": "bare Ge(100), with buckled dimers (p(2×2))", "note": "2p3/2 of Si in SiH3(NSi2H6), bonded to 3 H and N; counted from free SiH3(NSi2H6)'s Si bonded to 3 H and N; its sort is unchecked against measurements", "r²SCAN": -0.71, "HSE06": -0.72, "PBEsol": -0.84}], "agreement": {"margin": 0.1, "all methods": {"on_each_member's_sign": {"agree": 3, "disagree": 0}, "on_each_pair's_order": {"agree": 2, "disagree": 0, "too_close_to_tell": 1}}, "HSE06 against r²SCAN": {"on_each_member's_sign": {"agree": 3, "disagree": 0}, "on_each_pair's_order": {"agree": 2, "disagree": 0, "too_close_to_tell": 1}, "mean_difference": 0.00333, "mean_absolute_difference_as_percent_of_the_mean_size": 1.8, "mean_absolute_difference_in_changes_between_members_as_percent_of_their_mean_size": 12.0}, "PBEsol against r²SCAN": {"on_each_member's_sign": {"agree": 3, "disagree": 0}, "on_each_pair's_order": {"agree": 2, "disagree": 0, "too_close_to_tell": 1}, "mean_difference": -0.147, "mean_absolute_difference_as_percent_of_the_mean_size": 26.2, "mean_absolute_difference_in_changes_between_members_as_percent_of_their_mean_size": 12.0}}}, {"quantity": "N 1s binding energy from the clean face's vacuum level, in eV", "methods_and_checks": ["Plane-wave PAW DFT in VASP 6.6.1, as the difference of total energies with and without a core hole, corrected on a surface for the hole's periodic images. Each functional takes the same structure, which r²SCAN+rVV10 in our DFT code relaxed, mostly from a learned potential's proposal. Each element's binding energies are tied to one measured line, so the functionals' agreement on their size shows little, and it's their changes between members that test them. The runs have a frozen core, and on our test molecules r²SCAN's 2p shifts of Al, Si, P and S were on average 6 to 7% larger than all-electron PySCF's, by up to 0.6 eV, and some metals' were off by as large a share or more. A small shift whose initial- and final-state parts nearly cancel can be off by a larger one. A member with unlike atoms of an element gives the sort that its note names. Unless the quantity names an element, that atom can be of another element from one member to the next, as the one that binds comes first. Outside metals each face has its own zero, its vacuum level, so a change of binding energy between faces includes that of their potentials, and spectra wouldn't show it as it stands. Members can differ in their site and coverage, and their own records have the known errors."], "members": [{"member": "bare Si(100), with buckled dimers (p(2×2))", "note": "1s of N in SiH3(NSi2H6), bonded to 3 Si, and to Si of the surface; its sort is unchecked against measurements", "r²SCAN": 404.2, "HSE06": 404.22, "PBEsol": 404.16}, {"member": "bare Si₀.₅Ge₀.₅(100), with buckled dimers (p(2×2))", "note": "1s of N in SiH3(NSi2H6), bonded to 3 Si, and to Si of the surface; its sort is unchecked against measurements", "r²SCAN": 404.15, "HSE06": 404.14, "PBEsol": 404.1}, {"member": "bare Ge(100), with buckled dimers (p(2×2))", "note": "1s of N in SiH3(NSi2H6), bonded to 3 Si, and to Ge of the surface; its sort is unchecked against measurements", "r²SCAN": 403.57, "HSE06": 403.57, "PBEsol": 403.57}], "agreement": {"margin": 0.1, "all methods": {"on_each_member's_sign": {"agree": 3, "disagree": 0}, "on_each_pair's_order": {"agree": 2, "disagree": 0, "too_close_to_tell": 1}}, "HSE06 against r²SCAN": {"on_each_member's_sign": {"agree": 3, "disagree": 0}, "on_each_pair's_order": {"agree": 2, "disagree": 0, "too_close_to_tell": 1}, "mean_difference": 0.00333, "mean_absolute_difference_as_percent_of_the_mean_size": 0.0, "mean_absolute_difference_in_changes_between_members_as_percent_of_their_mean_size": 4.8}, "PBEsol against r²SCAN": {"on_each_member's_sign": {"agree": 3, "disagree": 0}, "on_each_pair's_order": {"agree": 2, "disagree": 0, "too_close_to_tell": 1}, "mean_difference": -0.03, "mean_absolute_difference_as_percent_of_the_mean_size": 0.0, "mean_absolute_difference_in_changes_between_members_as_percent_of_their_mean_size": 7.9}}}, {"quantity": "shift from free SiH3(NSi2H6)'s N bonded to 3 Si, in eV", "methods_and_checks": ["Plane-wave PAW DFT in VASP 6.6.1, as the difference of total energies with and without a core hole, corrected on a surface for the hole's periodic images. Each functional takes the same structure, which r²SCAN+rVV10 in our DFT code relaxed, mostly from a learned potential's proposal. Each element's binding energies are tied to one measured line, so the functionals' agreement on their size shows little, and it's their changes between members that test them. The runs have a frozen core, and on our test molecules r²SCAN's 2p shifts of Al, Si, P and S were on average 6 to 7% larger than all-electron PySCF's, by up to 0.6 eV, and some metals' were off by as large a share or more. A small shift whose initial- and final-state parts nearly cancel can be off by a larger one. A member with unlike atoms of an element gives the sort that its note names. Unless the quantity names an element, that atom can be of another element from one member to the next, as the one that binds comes first. Outside metals each face has its own zero, its vacuum level, so a change of binding energy between faces includes that of their potentials, and spectra wouldn't show it as it stands. Members can differ in their site and coverage, and their own records have the known errors."], "members": [{"member": "bare Si(100), with buckled dimers (p(2×2))", "note": "1s of N in SiH3(NSi2H6), bonded to 3 Si, and to Si of the surface; counted from free SiH3(NSi2H6)'s N bonded to 3 Si; its sort is unchecked against measurements", "r²SCAN": 0.33, "HSE06": 0.35, "PBEsol": 0.16}, {"member": "bare Si₀.₅Ge₀.₅(100), with buckled dimers (p(2×2))", "note": "1s of N in SiH3(NSi2H6), bonded to 3 Si, and to Si of the surface; counted from free SiH3(NSi2H6)'s N bonded to 3 Si; its sort is unchecked against measurements", "r²SCAN": 0.28, "HSE06": 0.27, "PBEsol": 0.09}, {"member": "bare Ge(100), with buckled dimers (p(2×2))", "note": "1s of N in SiH3(NSi2H6), bonded to 3 Si, and to Ge of the surface; counted from free SiH3(NSi2H6)'s N bonded to 3 Si; its sort is unchecked against measurements", "r²SCAN": -0.3, "HSE06": -0.3, "PBEsol": -0.44}], "agreement": {"margin": 0.1, "all methods": {"on_each_member's_sign": {"agree": 2, "disagree": 0, "too_close_to_tell": 1}, "on_each_pair's_order": {"agree": 2, "disagree": 0, "too_close_to_tell": 1}}, "HSE06 against r²SCAN": {"on_each_member's_sign": {"agree": 3, "disagree": 0}, "on_each_pair's_order": {"agree": 2, "disagree": 0, "too_close_to_tell": 1}, "mean_difference": 0.00333, "mean_absolute_difference_as_percent_of_the_mean_size": 3.3, "mean_absolute_difference_in_changes_between_members_as_percent_of_their_mean_size": 4.8}, "PBEsol against r²SCAN": {"on_each_member's_sign": {"agree": 2, "disagree": 0, "too_close_to_tell": 1}, "on_each_pair's_order": {"agree": 2, "disagree": 0, "too_close_to_tell": 1}, "mean_difference": -0.167, "mean_absolute_difference_as_percent_of_the_mean_size": 54.9, "mean_absolute_difference_in_changes_between_members_as_percent_of_their_mean_size": 7.9}}}, {"quantity": "shift from the substrate's own line, of a surface atom that the species has changed, in eV", "methods_and_checks": ["Plane-wave PAW DFT in VASP 6.6.1, as the difference of total energies with and without a core hole, corrected on a surface for the hole's periodic images. Each functional takes the same structure, which r²SCAN+rVV10 in our DFT code relaxed, mostly from a learned potential's proposal. Each element's binding energies are tied to one measured line, so the functionals' agreement on their size shows little, and it's their changes between members that test them. The runs have a frozen core, and on our test molecules r²SCAN's 2p shifts of Al, Si, P and S were on average 6 to 7% larger than all-electron PySCF's, by up to 0.6 eV, and some metals' were off by as large a share or more. A small shift whose initial- and final-state parts nearly cancel can be off by a larger one. A member with unlike atoms of an element gives the sort that its note names. Unless the quantity names an element, that atom can be of another element from one member to the next, as the one that binds comes first. Outside metals each face has its own zero, its vacuum level, so a change of binding energy between faces includes that of their potentials, and spectra wouldn't show it as it stands. Members can differ in their site and coverage, and their own records have the known errors."], "members": [{"member": "bare Si(100), with buckled dimers (p(2×2))", "note": "2p3/2 of surface Si bonded to 3 Si, and to N of the species; its sort is unchecked against measurements", "r²SCAN": 0.86, "HSE06": 0.88, "PBEsol": 0.79}, {"member": "bare Si₀.₅Ge₀.₅(100), with buckled dimers (p(2×2))", "note": "2p3/2 of surface Si bonded to Si and 2 Ge, and to N of the species; its sort is unchecked against measurements", "r²SCAN": 0.76, "HSE06": 0.8, "PBEsol": 0.7}, {"member": "bare Ge(100), with buckled dimers (p(2×2))", "note": "3d5/2 of surface Ge bonded to 3 Ge, and to N of the species; its sort is unchecked against measurements", "r²SCAN": 0.46, "HSE06": 0.52, "PBEsol": 0.4}], "agreement": {"margin": 0.1, "all methods": {"on_each_member's_sign": {"agree": 3, "disagree": 0}, "on_each_pair's_order": {"agree": 2, "disagree": 0, "too_close_to_tell": 1}}, "HSE06 against r²SCAN": {"on_each_member's_sign": {"agree": 3, "disagree": 0}, "on_each_pair's_order": {"agree": 2, "disagree": 0, "too_close_to_tell": 1}, "mean_difference": 0.04, "mean_absolute_difference_as_percent_of_the_mean_size": 5.8, "mean_absolute_difference_in_changes_between_members_as_percent_of_their_mean_size": 10.0}, "PBEsol against r²SCAN": {"on_each_member's_sign": {"agree": 3, "disagree": 0}, "on_each_pair's_order": {"agree": 2, "disagree": 0, "too_close_to_tell": 1}, "mean_difference": -0.0633, "mean_absolute_difference_as_percent_of_the_mean_size": 9.1, "mean_absolute_difference_in_changes_between_members_as_percent_of_their_mean_size": 2.5}}}]}